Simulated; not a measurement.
{"formula": "ZnInCl5", "space_group": "C2/c", "property": "orbital make-up of the electronic states", "method": {"name": "r²SCAN+rVV10, with Löwdin's projections of the states", "program": "our DFT code", "known_error": "In our tests on 61 crystals, our DFT code and VASP agreed within 0.05 eV on a centre and 1 point on a share nine times in ten, but another choice of orbitals often changes a share by 10 to 60% of itself, and typically moves a centre by 0.1 eV, or by 0.3 for an early metal's d and 0.7 for a metal's p."}, "notes": ["Our DFT code projects the states on free atoms' orbitals, made orthogonal by Löwdin's method, and our own script averages over energy, so counts and shares are approximate.", "A shell's centre is the mean energy of the middle 80% of its filled states, over all its element's atoms, and its marks are the means around their 10% and 90% points. Its count includes its share of the bonds, so a formally empty shell has one too.", "In our tests against measurement (in arXiv:1505.05245 and arXiv:2007.11150), r²SCAN put the d states of Zn and Cd 1.6 to 3.2 eV too high.", "Energies are from the valence-band top, and states are counted down to −17 eV. A shell may have gaps between its marks, so its centre is a mean and needn't be a level. Weight in a distant band can pull a mark far out, and the centre too.", "The shares of the highest filled and the lowest empty state are means over any states that are degenerate with them. Those within 0.3 eV can differ, since a flatter band nearby can outweigh that state.", "The rest of the states lies in shells that aren't named, such as most elements' outer s, or in no orbital, as between the atoms. Most metals' empty p shells aren't projected on, so their neighbours' counts and shares take in part of that weight.", "These states are calculated without spin–orbit coupling, which would split In 5p.", "The remaining notes are on the crystal's structure and ground state.", "The gap of a halide in r²SCAN+rVV10 is typically 25 to 35% too narrow, by our tests."], "values": {"filled_shells": {"Zn 3d": {"electrons_per_atom": 10.0, "centre_eV": -5.03, "lower_mark_eV": -5.4, "upper_mark_eV": -3.6}, "In 5s": {"electrons_per_atom": 0.8, "centre_eV": -6.39, "lower_mark_eV": -14.4, "upper_mark_eV": -3.1}, "In 5p": {"electrons_per_atom": 1.4, "centre_eV": null, "lower_mark_eV": null, "upper_mark_eV": -1.7}, "Cl 3p": {"electrons_per_atom": 5.5, "centre_eV": -1.44, "lower_mark_eV": -4.0, "upper_mark_eV": -0.3}}, "shares_within_0.3_eV_of_the_valence_band_top_percent": {"Cl 3p": 97, "Zn 3d": 2, "the rest": 1}, "shares_within_0.3_eV_of_the_conduction_band_bottom_percent": {"In 5s": 48, "Cl 3p": 27, "In 5p": 1, "the rest": 23}, "shares_of_the_highest_filled_state_percent": {"Cl 3p": 99}, "shares_of_the_lowest_empty_state_percent": {"In 5s": 49, "Cl 3p": 25, "the rest": 26}}, "structure": {"cell": {"a": 9.552, "b": 9.119, "c": 9.581, "beta": 118.86}, "sites": [["Zn", "4e", 0, 0.1324, 0.25], ["In", "4c", 0.25, 0.25, 0], ["Cl", "4e", 0, 0.6678, 0.25], ["Cl", "8f", 0.1131, 0.3047, 0.1596], ["Cl", "8f", 0.1783, 0.02, 0.474]], "relaxed_in": "r²SCAN+rVV10", "starting_structure": "a calculated one from the Alexandria database"}, "ground_state": {"method": "r²SCAN+rVV10", "program": "our DFT code", "energy_above_hull_meV_per_atom": 69, "magnetic_order": "none"}, "notes_on_the_results": {"notes": ["Part of In 5p lies far down, among the s bands, which pull its lower mark down to −14.2 eV, and can pull its centre too, which comes out at −7.27 eV, so neither is given as a value."]}, "run_times": {"this_property": ["Our DFT code, r²SCAN+rVV10 single point with density of states (14 atoms, 4×4×4 k-mesh, 9×9×9 k-mesh for the density of states): 39 s on 16 vCPUs (Intel Xeon)."]}}